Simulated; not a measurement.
{"formula": "K3PrNd2S6", "space_group": "C2/m", "property": "refractive index and optical absorption", "method": {"name": "r²SCAN+rVV10 by independent particles, moved to HSE06's gap, without excitons, local fields, phonons or spin–orbit coupling", "program": "our DFT code", "known_error": "We have no test with 4f electrons held in the core, and in our tests on 54 other crystals with direct gaps over 1.2 eV, it missed the refractive index measured below the gap by 3% on average."}, "notes": ["The 4f electrons of Pr and Nd are held in the core, so every transition from or to them is missing, and the real crystal can absorb light below these onsets.", "The onsets share the error of HSE06's gap. In our tests on six semiconductors with 4f electrons in the core, HSE06's gap was narrower than the measured one, mostly an edge of absorption, by 0.35 eV on average and by up to 0.6.", "Coordinates of k are in the reciprocal axes of the conventional cell.", "The remaining notes are on the crystal's structure and ground state.", "Pr and Nd are calculated as trivalent, with their 4f electrons held in the core, so those moments and levels are left out. Their PAW files are pslibrary's, regenerated with an added f projector that was set by agreement with VASP.", "The gap in r²SCAN+rVV10 is usually too narrow, but the 4f levels that are left out, above all Pr's and Tb's, can really lie inside a wide gap, and make the real one narrower still."], "structure": {"cell": {"a": 7.244, "b": 12.547, "c": 7.678, "beta": 108.33}, "sites": [["K", "2a", 0, 0, 0], ["K", "4g", 0, 0.3335, 0], ["Pr", "2d", 0, 0.5, 0.5], ["Nd", "4h", 0, 0.1667, 0.5], ["S", "4i", 0.2352, 0, 0.7115], ["S", "8j", 0.2382, 0.3323, 0.7116]], "relaxed_in": "r²SCAN+rVV10", "starting_structure": "a calculated one from the Alexandria database"}, "values": {"refractive_index_at_long_wavelengths": 2.17, "electronic_permittivity": 4.72, "refractive_index_at_589_nm": 2.28, "refractive_index_at_589_nm_by_polarisation": {"perpendicular to the ab plane": 2.18, "along a": 2.33, "along b": 2.33}, "birefringence_at_long_wavelengths": 0.12, "birefringence_at_589_nm": 0.152, "abbe_number": 13, "onset_of_direct_absorption_at_1_per_μm_eV": 3.59, "onset_above_band_gap_eV": 0.46, "onset_of_direct_absorption_at_10_per_μm_eV": 3.69, "direct_absorption_at_589_nm_per_μm": 0, "efficiency_of_an_ideal_solar_cell_0.5_μm_thick_by_direct_absorption_percent": 0.8}, "ground_state": {"method": "r²SCAN+rVV10", "program": "our DFT code", "energy_above_hull_meV_per_atom": 0, "magnetic_order_without_4f_moments": "none"}, "notes_on_the_results": {"notes": ["Every transition is moved up by 0.61 eV, which makes the least direct gap 3.44 eV, as in HSE06. The band gap in HSE06 is 3.12 eV, and without phonons nothing is absorbed between the two.", "The transition across r²SCAN+rVV10's least direct gap, at a point near k = (0, 0.89, 0), is forbidden or nearly so: its Kane energy 2|p|²/m is under 0.01 eV. The first transition at that point whose mean Kane energy is 1 eV or more lies 0.24 eV higher.", "The polarisations' onsets lie close together: their spread, from where one reaches 1 per μm to where all do, is 0.05 eV.", "Up to 10 eV, the mean ε₂, smoothed by 0.1 eV, has peaks of 6.6 at 4.4 eV and 8.7 at 7.2 eV.", "Sunlight (AM1.5G) offers 1.3 mA/cm² above the band gap of 3.12 eV, of which a film 500 nm thick on a mirror, with no reflection at its front, absorbs 0.3 by direct transitions. With only the radiative loss of a perfect absorber with that gap, a film's efficiency would be 0.8%. With so indirect a gap a real film also absorbs with a phonon's help, as silicon does, and could be far more efficient."]}, "run_times": {"this_property": ["Our DFT code, HSE06 single point with band energies (12 atoms, 30 k-points, bands at 5 k-points): 2.8 min on 16 vCPUs (Intel Xeon).", "Our DFT code, r²SCAN+rVV10 single point with independent-particle optics (12 atoms, 60 k-points, 30-point k-mesh for the optics, 123 bands, k·p interpolation between the k-points): 3.8 min on 4 vCPUs (Intel Xeon).", "Our DFT code, r²SCAN+rVV10 single point with independent-particle optics (12 atoms, 60 k-points, 1 k-point for the optics, 41 empty bands): 80 s on 4 vCPUs (Intel Xeon).", "Together these used 65 vCPU-minutes."]}}